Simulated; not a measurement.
{"material": "amorphous SiO₂/largely crystalline HfO₂ with an oxide layer of 50% Sr and 50% Ti", "family": "dipole layers between amorphous silica and largely crystalline hafnia", "design": {"dopant": "Sr", "codopant": "Ti", "share": 50}, "added_cations_1e14_per_cm2": {"Sr": 3.63, "Ti": 3.63}, "method": "Learned potentials made this structure. NEP89 quenched the two films, and PET-MAD relaxed them, and then, with every mass set to 25 u, melted the middle of the stack at 5000 K, held it at 3200 K for 4.5 ps, cooled it to 1400 K in 9 ps and then to 100 K, and relaxed it. r²SCAN at 500 eV (PAW, Γ point, dipole correction) then relaxed it for up to 12 steps, towards 0.12 eV/Å. Atoms tagged 0 stayed where the potentials put them, and those tagged 2 moved as one body. The undoped stacks' and crystalline oxides' values were calculated beforehand in the DFT code, with the same PAW files. A threshold shift is the vacuum step of a blank, which is the same stack with a layer of HfO₂, less this stack's.", "check_against_measurements": "This method missed its check: for six elements, differences between mean shifts were 0.32 V off, where 0.25 was allowed and predicting no change gives 0.44. That supports a large change's direction, and not its size. The other quantities are unchecked. Measured with Sr alone, in other stacks: the most negative of five caps of unknown dose (Kirsch et al., Applied Physics Letters, 2008), whose shifts were 0.25 to 0.6 V in size (Sivasubramani et al., VLSI Symposium 2007). Measured with Ti alone, in other stacks: about +0.25 V for 1 nm of its oxide (Maeng et al., Applied Physics Letters 96, 082905, 2010).", "limits": "There is no silicon channel, gate metal or fixed charge, and the layer was put at the interface by hand. The potentials have no explicit long-range electrostatics. PET-MAD's energies favour large dipoles more than r²SCAN's do, so it probably exaggerates differences between layers. The slab's free faces can set its gap. The melt's height is fixed by an assumed volume for each oxide, which the added thickness mostly repeats.", "note": "This is one small glass. Its step scatters from glass to glass by 0.6 to 1.2 V, depending on the layer, so only the mean of many is a prediction. A state's shares are as the DFT code divides it among the atoms, and another division would give other shares.", "zero_of_the_shifts": "The blank only adds HfO₂ to HfO₂, which should shift nothing, yet its vacuum step lies 0.26 ± 0.05 V from that of the stack with no layer, for an unknown cause. So the zero of these shifts is unsure by about that much, and those from the blank were mostly more negative than the measured ones.", "threshold_shift_of_all_cells_V": {"mean": -0.597, "standard_error": 0.075, "cells": 128, "mean_from_the_stack_with_no_layer": -0.332}, "r2SCAN": {"vacuum_step_hafnia_less_silica_eV": -1.802, "slab_gap_eV": 2.821, "highest_filled_state_shares": {"O": 0.94, "Si": 0.03, "Hf": 0.0, "Ti": 0.0, "Sr": 0.03}, "lowest_empty_state_shares": {"O": 0.21, "Si": 0.0, "Hf": 0.06, "Ti": 0.72, "Sr": 0.0}, "threshold_shift_V": -0.059, "largest_force_left_eV_per_angstrom": 0.615, "dopants": {"Sr": {"effective_coordination_number": 5.28, "oxygen_bond_angstrom": 2.511, "share_of_its_oxygens_on_Si": 0.6, "share_of_its_oxygens_on_Hf": 0.45}, "Ti": {"effective_coordination_number": 3.76, "oxygen_bond_angstrom": 1.838, "share_of_its_oxygens_on_Si": 0.14, "share_of_its_oxygens_on_Hf": 0.64}}, "Si_O_Si_bridges": 44, "oxygens_on_one_Si": 10, "O_O_bonds": 0}, "structure_from_the_learned_potentials": {"cell_angstrom": [10.5, 10.5, 29.0], "elements": "O O O O Si O Si O O O O O Si O O Si Si Si O Si Si O O O Si O Si O O Si O O O Si O O O O O Si Si O O Si O O O O O Si Si O O O O O O Si Si O Si O O O Si Si O O Si O O Si O Hf Hf O O O O O O O O O O O O Hf O O Hf Hf O O O Hf Hf O O Hf O Hf Hf O Hf Hf Hf Hf O O Hf O Hf O O O O O O O O O O Hf O O O O Hf Hf Hf Hf O O O O Hf O Hf O O Hf O O Ti O O O O Sr O Ti Sr Sr O O O Sr Ti O O Ti O O", "tags": "01001111001000010100011011110001001000001110110010001011111100011010110121211222221112211222122211121112112111222212111121112122211212222221211111111111111111111111", "positions_angstrom": [[7.958, 3.794, 7.734], [6.096, 8.518, 10.136], [5.118, 6.359, 5.434], [9.864, 5.05, 6.183], [2.883, 9.766, 9.602], [0.816, 2.863, 9.924], [3.622, 4.643, 10.85], [6.117, 2.173, 12.109], [9.252, 0.925, 7.886], [0.346, 1.408, 5.752], [5.009, 4.346, 11.653], [6.62, 9.999, 7.748], [1.799, 3.466, 8.696], [5.679, 4.941, 7.523], [5.818, 0.955, 5.575], [0.44, 7.864, 12.226], [1.825, 1.175, 6.43], [6.08, 8.716, 11.76], [1.164, 7.209, 6.641], [4.845, 2.131, 6.126], [5.746, 4.946, 5.89], [6.298, 3.642, 9.755], [8.132, 2.667, 11.234], [1.703, 10.051, 6.436], [0.853, 1.333, 10.648], [3.515, 5.256, 14.576], [8.174, 6.523, 12.338], [7.43, 4.945, 11.969], [5.318, 7.782, 7.764], [0.31, 5.913, 7.215], [3.46, 8.271, 6.089], [2.393, 4.271, 11.863], [8.858, 8.914, 8.914], [5.643, 9.071, 8.697], [7.018, 3.837, 16.035], [2.117, 8.838, 8.514], [7.311, 4.863, 5.425], [4.976, 3.59, 5.374], [1.847, 2.175, 7.718], [2.095, 8.552, 6.916], [9.456, 7.513, 9.588], [2.014, 7.365, 12.613], [7.6, 0.453, 10.078], [9.296, 1.217, 6.256], [10.193, 0.349, 10.146], [3.203, 3.9, 9.437], [4.357, 10.012, 9.015], [9.771, 6.56, 8.24], [8.551, 6.625, 10.589], [6.4, 3.652, 8.207], [5.002, 7.804, 6.164], [8.697, 2.614, 5.68], [0.229, 7.961, 10.593], [8.28, 0.032, 5.706], [8.491, 0.519, 12.648], [4.768, 9.728, 17.805], [3.499, 6.269, 10.649], [8.91, 0.03, 9.212], [7.414, 1.115, 11.588], [3.0, 8.914, 10.938], [6.719, 10.214, 6.111], [3.318, 1.574, 5.852], [5.481, 2.404, 7.636], [0.642, 1.562, 12.249], [8.771, 9.28, 16.598], [8.514, 4.124, 6.238], [2.234, 0.664, 10.093], [6.064, 8.851, 5.486], [6.672, 3.622, 11.311], [7.371, 7.97, 12.339], [1.253, 4.799, 7.947], [3.351, 7.529, 11.644], [6.262, 2.355, 21.802], [0.515, 7.665, 17.888], [7.726, 2.353, 23.195], [7.571, 0.543, 19.772], [1.575, 7.156, 16.096], [1.008, 5.856, 21.806], [1.009, 9.36, 21.802], [1.011, 2.358, 21.812], [8.984, 9.368, 21.605], [3.772, 7.609, 23.561], [7.787, 7.561, 19.839], [1.615, 4.183, 16.661], [10.115, 3.938, 20.061], [6.579, 4.101, 23.624], [3.736, 9.37, 21.606], [0.896, 0.617, 17.73], [6.266, 1.372, 14.959], [3.771, 4.107, 23.572], [5.148, 7.604, 22.096], [7.731, 5.852, 23.194], [4.121, 10.221, 14.008], [1.334, 7.608, 23.614], [8.987, 2.356, 21.613], [5.142, 0.606, 22.094], [6.287, 4.172, 17.904], [9.926, 6.642, 12.687], [0.891, 4.068, 14.05], [10.393, 0.608, 22.097], [4.884, 0.594, 19.976], [3.719, 5.764, 19.504], [3.593, 9.488, 19.296], [6.584, 7.603, 23.62], [0.804, 4.286, 18.51], [6.234, 0.508, 18.252], [7.731, 9.357, 23.191], [3.832, 2.405, 19.521], [10.18, 0.578, 19.923], [2.551, 1.054, 18.818], [2.481, 5.856, 23.191], [6.258, 9.355, 21.806], [2.479, 2.357, 23.2], [9.018, 4.107, 23.568], [9.148, 2.359, 14.616], [1.327, 0.605, 23.624], [10.469, 2.432, 18.018], [5.022, 4.195, 19.923], [2.015, 6.226, 18.488], [7.686, 3.925, 19.35], [9.018, 0.605, 23.57], [10.349, 7.9, 19.813], [2.495, 3.942, 19.535], [8.736, 9.302, 19.587], [6.576, 0.606, 23.62], [0.936, 0.444, 15.768], [3.769, 0.608, 23.568], [1.33, 4.109, 23.626], [10.396, 7.608, 22.093], [8.926, 2.228, 19.464], [9.986, 0.599, 13.848], [10.395, 4.105, 22.1], [4.463, 5.331, 17.588], [8.986, 5.858, 21.609], [9.023, 7.609, 23.562], [3.738, 5.853, 21.608], [2.48, 9.36, 23.19], [3.736, 2.36, 21.614], [5.143, 4.102, 22.1], [7.907, 6.155, 13.952], [6.26, 5.851, 21.809], [2.805, 5.637, 16.384], [5.205, 2.325, 18.025], [9.415, 7.812, 16.409], [5.02, 1.087, 13.585], [6.09, 10.319, 12.118], [1.92, 9.16, 18.181], [7.51, 9.42, 17.633], [4.783, 7.834, 12.378], [9.691, 5.591, 15.305], [7.185, 5.944, 18.007], [8.366, 5.91, 19.339], [10.123, 3.96, 11.921], [5.903, 4.981, 14.034], [9.921, 9.671, 17.802], [3.758, 2.465, 13.813], [8.725, 10.328, 15.399], [2.268, 9.135, 14.781], [7.727, 2.104, 15.688], [7.824, 1.764, 17.55], [0.277, 9.209, 13.15], [2.566, 3.877, 13.652], [4.355, 7.639, 19.817], [9.923, 5.789, 18.112]]}, "structure_after_r2SCAN": {"cell_angstrom": [10.5, 10.5, 29.0], "elements": "O O O O Si O Si O O O O O Si O O Si Si Si O Si Si O O O Si O Si O O Si O O O Si O O O O O Si Si O O Si O O O O O Si Si O O O O O O Si Si O Si O O O Si Si O O Si O O Si O Hf Hf O O O O O O O O O O O O Hf O O Hf Hf O O O Hf Hf O O Hf O Hf Hf O Hf Hf Hf Hf O O Hf O Hf O O O O O O O O O O Hf O O O O Hf Hf Hf Hf O O O O Hf O Hf O O Hf O O Ti O O O O Sr O Ti Sr Sr O O O Sr Ti O O Ti O O", "tags": "01001111001000010100011011110001001000001110110010001011111100011010110121211222221112211222122211121112112111222212111121112122211212222221211111111111111111111111", "positions_angstrom": [[7.958, 3.794, 7.734], [6.114, 8.486, 10.116], [5.118, 6.359, 5.434], [9.864, 5.05, 6.183], [2.892, 9.741, 9.608], [0.806, 2.835, 9.887], [3.6, 4.561, 10.8], [6.244, 2.156, 12.173], [9.252, 0.925, 7.886], [0.346, 1.408, 5.752], [4.954, 4.255, 11.646], [6.62, 9.999, 7.748], [1.799, 3.466, 8.696], [5.679, 4.941, 7.523], [5.818, 0.955, 5.575], [0.465, 7.816, 12.166], [1.825, 1.175, 6.43], [6.039, 8.628, 11.737], [1.164, 7.209, 6.641], [4.845, 2.131, 6.126], [5.746, 4.946, 5.89], [6.275, 3.596, 9.752], [8.194, 2.802, 11.164], [1.703, 10.051, 6.436], [0.858, 1.309, 10.62], [3.425, 4.748, 14.316], [8.183, 6.516, 12.272], [7.323, 5.03, 11.866], [5.318, 7.782, 7.764], [0.31, 5.913, 7.215], [3.46, 8.271, 6.089], [2.349, 4.122, 11.746], [8.858, 8.914, 8.914], [5.643, 9.071, 8.697], [6.491, 3.736, 15.463], [2.117, 8.838, 8.514], [7.311, 4.863, 5.425], [4.976, 3.59, 5.374], [1.847, 2.175, 7.718], [2.095, 8.552, 6.916], [9.466, 7.52, 9.563], [2.014, 7.277, 12.553], [7.58, 0.515, 10.055], [9.296, 1.217, 6.256], [10.175, 0.345, 10.143], [3.236, 3.843, 9.371], [4.357, 10.012, 9.015], [9.771, 6.56, 8.24], [8.553, 6.641, 10.555], [6.4, 3.652, 8.207], [5.002, 7.804, 6.164], [8.697, 2.614, 5.68], [0.268, 7.917, 10.534], [8.28, 0.032, 5.706], [8.475, 0.505, 12.535], [4.448, 9.505, 17.288], [3.438, 6.178, 10.576], [8.895, 0.032, 9.202], [7.552, 1.295, 11.51], [3.067, 8.86, 10.928], [6.719, 10.214, 6.111], [3.318, 1.574, 5.852], [5.481, 2.404, 7.636], [0.683, 1.557, 12.214], [8.6, 8.936, 16.16], [8.514, 4.124, 6.238], [2.236, 0.631, 10.095], [6.064, 8.851, 5.486], [6.618, 3.651, 11.321], [7.362, 7.958, 12.34], [1.253, 4.799, 7.947], [3.337, 7.433, 11.584], [5.991, 2.102, 21.374], [0.294, 7.367, 17.552], [7.456, 2.099, 22.767], [7.298, 0.334, 19.062], [1.367, 6.778, 15.752], [0.738, 5.602, 21.378], [0.738, 9.106, 21.374], [0.741, 2.105, 21.384], [8.714, 9.115, 21.176], [3.502, 7.356, 23.133], [7.461, 7.32, 19.34], [1.537, 3.754, 16.42], [9.866, 3.667, 19.675], [6.308, 3.847, 23.196], [3.465, 9.116, 21.178], [0.588, 0.383, 17.524], [6.073, 0.83, 15.188], [3.5, 3.854, 23.144], [4.878, 7.35, 21.668], [7.46, 5.599, 22.766], [4.154, 9.736, 14.069], [1.063, 7.354, 23.186], [8.716, 2.103, 21.185], [4.872, 0.352, 21.666], [6.061, 3.875, 17.549], [9.944, 6.601, 12.61], [0.833, 3.835, 13.876], [10.122, 0.355, 21.669], [4.651, 0.335, 19.52], [3.501, 5.515, 19.088], [3.387, 9.258, 18.886], [6.313, 7.35, 23.192], [0.611, 4.003, 18.184], [5.941, 0.288, 17.449], [7.46, 9.104, 22.763], [3.606, 2.129, 19.1], [9.882, 0.333, 19.501], [2.266, 0.763, 18.551], [2.21, 5.602, 22.763], [5.988, 9.101, 21.378], [2.209, 2.103, 22.772], [8.748, 3.854, 23.14], [8.987, 2.267, 14.559], [1.056, 0.352, 23.195], [10.161, 2.193, 17.663], [4.809, 3.923, 19.486], [1.773, 5.942, 18.154], [7.412, 3.796, 19.092], [8.747, 0.351, 23.141], [10.041, 7.621, 19.427], [2.286, 3.683, 19.222], [8.399, 9.071, 19.144], [6.305, 0.352, 23.192], [0.763, 0.356, 15.56], [3.498, 0.355, 23.14], [1.06, 3.856, 23.198], [10.125, 7.355, 21.664], [8.612, 2.045, 19.059], [9.992, 0.526, 13.769], [10.124, 3.851, 21.672], [4.271, 5.112, 17.203], [8.715, 5.605, 21.18], [8.752, 7.356, 23.134], [3.468, 5.6, 21.18], [2.209, 9.107, 22.762], [3.465, 2.107, 21.186], [4.872, 3.848, 21.671], [7.926, 6.1, 13.859], [5.989, 5.598, 21.381], [2.608, 5.266, 16.009], [4.851, 2.105, 17.527], [9.246, 7.467, 16.103], [4.942, 0.63, 13.572], [5.893, 10.195, 12.139], [1.689, 8.889, 17.782], [7.252, 9.171, 17.042], [4.802, 7.601, 12.304], [9.586, 5.19, 15.116], [7.055, 5.613, 17.466], [8.129, 5.667, 18.894], [10.173, 4.08, 11.716], [5.72, 5.489, 13.839], [9.654, 9.39, 17.427], [3.555, 1.862, 13.552], [8.74, 9.923, 14.946], [2.143, 8.96, 14.871], [7.386, 2.166, 15.318], [7.469, 2.031, 17.179], [0.33, 9.18, 13.037], [2.467, 3.394, 13.425], [4.139, 7.402, 19.403], [9.729, 5.468, 17.741]]}, "run_times": ["melt and quench of 2 cells with the learned potential PET-MAD, 64 runs (164 atoms): 2,207 to 5,026 s each on 4 vCPUs (AMD EPYC, Intel Xeon).", "r²SCAN relaxation, 128 runs (164 atoms): 118 to 1,129 s each on 16 vCPUs (AMD EPYC, Intel Xeon).", "HSE06 single point, 4 runs (164 atoms): 443 to 894 s each on 16 vCPUs (AMD EPYC, Intel Xeon)."]}